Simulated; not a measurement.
{"material": "amorphous SiO₂/largely crystalline HfO₂ with an oxide layer of 75% Gd and 25% Li", "family": "dipole layers between amorphous silica and largely crystalline hafnia", "design": {"dopant": "Gd", "codopant": "Li", "share": 25}, "added_cations_1e14_per_cm2": {"Gd": 5.44, "Li": 1.81}, "method": "Learned potentials made this structure. NEP89 quenched the two films, and PET-MAD relaxed them, and then, with every mass set to 25 u, melted the middle of the stack at 5000 K, held it at 3200 K for 4.5 ps, cooled it to 1400 K in 9 ps and then to 100 K, and relaxed it. r²SCAN in VASP at 420 eV (PAW, Γ point, dipole correction) then relaxed it for up to 12 steps, towards 0.12 eV/Å. Atoms tagged 0 stayed where the potentials put them, and those tagged 2 moved as one body. A threshold shift is the vacuum step of a blank, which is the same stack with a layer of HfO₂, less this stack's. The learned potential is poor for open 4f shells, so it melted Y in place of Gd, and only the DFT relaxation tells the two apart. There Gd is trivalent, with its 4f electrons held in the core, so their levels are left out of the gap. Our DFT code has no PAW file of Eu, Gd or Yb with 4f in the core, so VASP calculated these cells. The undoped ones are our DFT code's.", "check_against_measurements": "This method missed its check: for six elements, differences between mean shifts were 0.32 V off, where 0.25 was allowed and predicting no change gives 0.44. That supports a large change's direction, and not its size. The other quantities are unchecked. Measured with Gd alone, in other stacks: about −0.35 V from a cap of unknown dose, though +0.11 V without the gate's silicon overlayer (Caraveo-Frescas et al., Applied Physics Letters, 2012). No measured shift was compared for Li.", "limits": "There is no silicon channel, gate metal or fixed charge, and the layer was put at the interface by hand. The potentials have no explicit long-range electrostatics. PET-MAD's energies favour large dipoles more than r²SCAN's do, so it probably exaggerates differences between layers. The slab's free faces can set its gap. The melt's height is fixed by an assumed volume for each oxide, which the added thickness mostly repeats.", "note": "This is one small glass. Its step scatters from glass to glass by 0.6 to 1.2 V, depending on the layer, so only the mean of many is a prediction. A state's shares are of its weight inside VASP's PAW spheres, and another division would give other shares.", "zero_of_the_shifts": "The blank only adds HfO₂ to HfO₂, which should shift nothing, yet its vacuum step lies 0.26 ± 0.05 V from that of the stack with no layer, for an unknown cause. So the zero of these shifts is unsure by about that much, and those from the blank were mostly more negative than the measured ones.", "threshold_shift_of_all_cells_V": {"mean": -0.629, "standard_error": 0.085, "cells": 126, "mean_from_the_stack_with_no_layer": -0.366}, "r2SCAN": {"vacuum_step_hafnia_less_silica_eV": -1.219, "slab_gap_eV": 3.88, "highest_filled_state_shares": {"Si": 0.0, "O": 0.93, "Hf": 0.06, "Gd": 0.02, "Li": 0.0}, "lowest_empty_state_shares": {"Si": 0.0, "O": 0.13, "Hf": 0.87, "Gd": 0.0, "Li": 0.0}, "threshold_shift_V": -0.576, "largest_force_left_eV_per_angstrom": 1.397, "dopants": {"Gd": {"effective_coordination_number": 5.25, "oxygen_bond_angstrom": 2.305, "share_of_its_oxygens_on_Si": 0.56, "share_of_its_oxygens_on_Hf": 0.52}, "Li": {"effective_coordination_number": 2.62, "oxygen_bond_angstrom": 1.92, "share_of_its_oxygens_on_Si": 0.6, "share_of_its_oxygens_on_Hf": 0.4}}, "Si_O_Si_bridges": 42, "oxygens_on_one_Si": 12, "O_O_bonds": 0}, "structure_from_the_learned_potentials": {"cell_angstrom": [10.5, 10.5, 29.0], "elements": "Si O O Si O O Si O O O O O O O O O O O Si Si O Si O O O O Si Si O O Si O O Si Si O Si O Si Si O O O O Si Si O O O O O O O Si Si O O O Si Si Si O O Si O O O Si O O O Si O O O O Hf O O O O Hf O O O O Hf O O O O O O Hf O Hf O O Hf O O O O Hf Hf Hf Hf Hf O Hf Hf Hf Hf O Hf Hf Hf O Hf O O O O Hf O Hf O O O O O O O O O O Hf O O Hf O Hf O O Gd O O O Gd Li O O Gd Gd O O O Li O O Gd Gd", "tags": "001001101000110110010000100110111011001001111000011011011100100101110101111211211112112222121222212212221121211121221122111221112212122211222112111111111111111111", "positions_angstrom": [[9.808, 4.388, 6.27], [6.827, 3.411, 8.064], [9.236, 9.345, 12.087], [0.954, 9.727, 6.718], [6.502, 7.398, 5.722], [4.983, 7.329, 10.078], [2.93, 4.429, 9.447], [2.878, 5.903, 8.626], [8.554, 7.959, 9.986], [0.759, 0.532, 5.732], [5.803, 4.938, 6.274], [9.678, 7.114, 7.726], [4.335, 6.003, 17.775], [4.439, 1.477, 11.765], [9.866, 4.404, 7.885], [2.801, 8.29, 9.116], [9.2, 2.182, 12.748], [4.779, 7.23, 7.559], [6.358, 0.833, 6.706], [8.044, 1.417, 13.579], [8.28, 4.0, 5.876], [10.03, 7.358, 6.162], [0.396, 3.266, 5.778], [7.738, 0.859, 7.604], [6.089, 4.332, 10.611], [0.888, 8.255, 6.036], [6.811, 3.658, 6.468], [9.506, 9.21, 10.525], [3.116, 9.715, 11.219], [4.859, 0.7, 7.422], [0.062, 4.365, 9.369], [10.435, 2.789, 16.434], [6.86, 1.127, 12.555], [3.263, 0.778, 7.856], [5.824, 3.326, 9.37], [2.998, 4.447, 11.089], [3.914, 7.117, 8.902], [10.159, 9.804, 7.74], [5.924, 0.892, 11.276], [6.037, 6.415, 6.917], [4.265, 3.652, 8.883], [0.086, 4.248, 12.882], [6.17, 1.817, 9.958], [1.534, 3.689, 9.071], [2.072, 0.41, 13.743], [0.844, 1.93, 6.583], [7.196, 6.24, 8.076], [6.655, 10.052, 5.725], [10.175, 5.834, 5.596], [2.021, 1.214, 12.213], [9.353, 8.038, 14.39], [2.39, 1.992, 7.146], [0.6, 8.962, 10.373], [3.116, 0.819, 11.074], [7.415, 8.677, 6.119], [7.608, 2.176, 14.917], [9.654, 3.422, 10.408], [3.093, 1.048, 9.474], [9.21, 0.554, 8.252], [8.287, 7.394, 8.494], [9.378, 3.639, 12.001], [6.299, 2.237, 5.861], [8.869, 8.301, 5.475], [2.148, 8.572, 10.545], [10.222, 1.77, 7.782], [0.307, 5.705, 10.222], [5.852, 9.811, 11.028], [6.429, 4.833, 12.13], [7.6, 8.695, 7.761], [9.027, 0.106, 9.811], [2.43, 9.941, 7.386], [9.714, 9.368, 13.63], [6.401, 0.069, 19.817], [6.937, 7.855, 19.218], [5.959, 8.865, 15.404], [6.217, 9.093, 23.514], [4.137, 7.32, 19.275], [10.125, 8.189, 19.131], [2.719, 9.095, 23.516], [3.418, 2.676, 18.618], [9.722, 5.557, 19.937], [6.78, 4.074, 15.25], [5.716, 3.885, 13.336], [4.464, 6.69, 21.512], [2.245, 8.082, 19.122], [2.78, 5.664, 19.869], [4.462, 2.692, 23.088], [9.715, 6.654, 23.473], [0.966, 9.414, 21.703], [2.716, 3.841, 23.525], [6.066, 3.747, 17.015], [6.213, 1.399, 23.459], [3.535, 3.828, 15.811], [2.716, 0.03, 21.982], [0.958, 1.444, 21.503], [6.218, 0.03, 21.986], [4.462, 1.439, 21.502], [5.802, 2.48, 19.371], [9.717, 0.034, 21.989], [9.717, 9.097, 23.52], [8.334, 6.173, 17.476], [4.467, 9.412, 21.697], [7.966, 1.443, 21.506], [4.467, 7.946, 23.092], [0.95, 9.784, 19.182], [7.836, 6.112, 19.374], [0.963, 2.692, 23.093], [3.935, 5.861, 15.639], [6.21, 3.841, 23.516], [0.94, 6.485, 19.32], [4.833, 4.071, 18.51], [9.581, 4.48, 17.243], [7.968, 7.946, 23.093], [6.071, 5.238, 19.812], [6.214, 5.281, 21.992], [2.714, 5.281, 21.998], [8.133, 9.429, 18.933], [8.539, 9.17, 17.033], [0.966, 7.948, 23.098], [9.714, 1.402, 23.463], [3.238, 7.679, 15.842], [2.743, 0.112, 19.844], [0.765, 5.406, 17.648], [9.716, 5.284, 21.999], [7.969, 6.692, 21.511], [4.245, 9.352, 16.089], [9.64, 0.098, 19.874], [2.063, 1.779, 14.618], [7.966, 4.166, 21.706], [7.97, 9.415, 21.7], [5.898, 5.934, 15.288], [2.716, 6.653, 23.469], [8.007, 0.925, 17.993], [2.712, 1.399, 23.454], [0.965, 4.168, 21.711], [6.219, 6.65, 23.463], [7.681, 2.056, 19.526], [8.522, 3.652, 18.728], [4.461, 4.163, 21.7], [7.964, 2.695, 23.093], [9.713, 3.843, 23.525], [4.464, 0.748, 19.005], [3.96, 0.71, 17.022], [0.962, 6.695, 21.515], [7.692, 7.561, 15.773], [6.052, 6.358, 12.406], [0.726, 9.973, 13.814], [4.553, 9.027, 18.229], [4.786, 8.041, 12.096], [10.056, 3.532, 14.58], [8.782, 0.103, 14.26], [0.859, 0.265, 17.475], [3.494, 3.348, 13.547], [2.235, 2.208, 16.812], [8.026, 4.502, 12.315], [2.536, 7.491, 11.669], [3.032, 5.424, 13.799], [6.156, 8.82, 9.512], [3.38, 10.06, 14.175], [8.648, 4.677, 15.417], [1.491, 5.674, 12.074], [9.415, 0.721, 16.443]]}, "structure_after_r2SCAN": {"cell_angstrom": [10.5, 10.5, 29.0], "elements": "Si O O Si O O Si O O O O O O O O O O O Si Si O Si O O O O Si Si O O Si O O Si Si O Si O Si Si O O O O Si Si O O O O O O O Si Si O O O Si Si Si O O Si O O O Si O O O Si O O O O Hf O O O O Hf O O O O Hf O O O O O O Hf O Hf O O Hf O O O O Hf Hf Hf Hf Hf O Hf Hf Hf Hf O Hf Hf Hf O Hf O O O O Hf O Hf O O O O O O O O O O Hf O O Hf O Hf O O Gd O O O Gd Li O O Gd Gd O O O Li O O Gd Gd", "tags": "001001101000110110010000100110111011001001111000011011011100100101110101111211211112112222121222212212221121211121221122111221112212122211222112111111111111111111", "positions_angstrom": [[9.808, 4.388, 6.27], [6.827, 3.411, 8.064], [9.237, 9.393, 12.01], [0.954, 9.727, 6.718], [6.502, 7.398, 5.722], [4.914, 7.366, 10.13], [2.926, 4.44, 9.441], [2.878, 5.903, 8.626], [8.549, 7.969, 9.981], [0.759, 0.532, 5.732], [5.803, 4.938, 6.274], [9.678, 7.114, 7.726], [4.343, 6.268, 17.449], [4.193, 1.555, 11.724], [9.866, 4.404, 7.885], [2.764, 8.262, 9.039], [9.03, 2.101, 12.628], [4.779, 7.23, 7.559], [6.358, 0.833, 6.706], [7.811, 1.519, 13.517], [8.28, 4.0, 5.876], [10.03, 7.358, 6.162], [0.396, 3.266, 5.778], [7.738, 0.859, 7.604], [6.099, 4.432, 10.546], [0.888, 8.255, 6.036], [6.811, 3.658, 6.468], [9.509, 9.236, 10.458], [3.117, 9.741, 11.087], [4.859, 0.7, 7.422], [0.062, 4.296, 9.338], [10.159, 2.911, 16.241], [6.526, 1.432, 12.609], [3.263, 0.778, 7.856], [5.817, 3.367, 9.362], [2.899, 4.471, 11.092], [3.914, 7.117, 8.902], [10.159, 9.804, 7.74], [5.722, 0.977, 11.3], [6.037, 6.415, 6.917], [4.265, 3.652, 8.883], [0.112, 4.085, 12.778], [6.061, 1.864, 9.981], [1.549, 3.688, 9.036], [1.764, 0.624, 13.544], [0.844, 1.93, 6.583], [7.196, 6.24, 8.076], [6.655, 10.052, 5.725], [10.175, 5.834, 5.596], [1.654, 1.099, 11.936], [9.292, 8.137, 14.29], [2.39, 1.992, 7.146], [0.589, 8.997, 10.271], [2.934, 0.823, 10.994], [7.415, 8.677, 6.119], [7.552, 2.332, 14.869], [9.68, 3.28, 10.31], [3.021, 1.107, 9.423], [9.21, 0.554, 8.252], [8.287, 7.394, 8.494], [9.38, 3.534, 11.886], [6.299, 2.237, 5.861], [8.869, 8.301, 5.475], [2.136, 8.595, 10.46], [10.222, 1.77, 7.782], [0.193, 5.657, 10.185], [5.808, 9.892, 11.146], [6.531, 4.95, 12.038], [7.6, 8.695, 7.761], [9.003, 0.139, 9.798], [2.43, 9.941, 7.386], [9.501, 9.523, 13.574], [6.112, 0.196, 19.375], [6.603, 7.916, 18.952], [5.465, 8.854, 14.619], [6.083, 9.08, 23.015], [4.307, 7.573, 18.884], [10.346, 7.991, 18.4], [2.584, 9.082, 23.017], [3.108, 2.747, 18.343], [9.657, 5.566, 19.398], [6.586, 4.246, 15.168], [5.716, 4.037, 13.218], [4.329, 6.677, 21.013], [2.368, 8.035, 18.918], [2.855, 5.4, 19.346], [4.328, 2.679, 22.589], [9.581, 6.641, 22.974], [0.831, 9.402, 21.204], [2.581, 3.828, 23.026], [5.586, 3.957, 16.788], [6.079, 1.386, 22.96], [3.174, 4.152, 15.558], [2.582, 0.017, 21.484], [0.823, 1.431, 21.004], [6.083, 0.017, 21.487], [4.327, 1.426, 21.003], [5.458, 2.655, 18.998], [9.582, 0.021, 21.49], [9.583, 9.084, 23.022], [8.237, 6.46, 17.078], [4.332, 9.4, 21.198], [7.832, 1.43, 21.008], [4.333, 7.933, 22.594], [0.856, 9.649, 18.705], [7.708, 6.186, 18.93], [0.829, 2.679, 22.594], [3.764, 6.072, 15.439], [6.076, 3.828, 23.017], [0.999, 6.445, 18.847], [4.351, 4.336, 18.376], [9.462, 4.723, 16.93], [7.834, 7.933, 22.594], [5.969, 5.291, 19.422], [6.079, 5.268, 21.493], [2.58, 5.268, 21.499], [7.651, 9.674, 18.681], [7.914, 9.395, 16.783], [0.832, 7.935, 22.599], [9.579, 1.388, 22.964], [2.921, 7.854, 15.652], [2.599, 0.118, 19.393], [0.796, 5.413, 17.155], [9.581, 5.271, 21.5], [7.834, 6.679, 21.012], [3.953, 9.507, 15.667], [9.542, -0.241, 19.44], [1.992, 2.051, 14.265], [7.832, 4.153, 21.207], [7.835, 9.402, 21.201], [5.744, 6.079, 15.086], [2.582, 6.64, 22.97], [7.98, 1.266, 17.911], [2.577, 1.386, 22.955], [0.83, 4.154, 21.212], [6.084, 6.637, 22.964], [7.337, 2.513, 19.216], [8.071, 4.062, 18.268], [4.327, 4.15, 21.202], [7.829, 2.682, 22.594], [9.579, 3.83, 23.026], [4.188, 0.96, 18.556], [3.68, 0.873, 16.593], [0.827, 6.682, 21.016], [7.405, 7.693, 15.356], [6.265, 6.49, 12.318], [0.318, 10.422, 13.951], [4.522, 9.217, 17.709], [4.72, 8.064, 12.318], [9.773, 3.572, 14.429], [8.325, 0.068, 14.097], [0.721, 0.289, 17.084], [3.424, 3.609, 13.214], [1.943, 2.466, 16.506], [8.095, 4.501, 12.148], [2.436, 7.571, 11.648], [3.168, 5.773, 13.474], [6.155, 8.768, 9.732], [2.988, 10.147, 13.923], [8.482, 4.834, 15.172], [1.289, 5.822, 12.045], [9.228, 0.79, 16.218]]}, "run_times": ["melt and quench of 2 cells with the learned potential PET-MAD, 64 runs (162 atoms): 2,185 to 7,418 s each on 4 vCPUs (AMD EPYC, Intel Xeon).", "r²SCAN relaxation in VASP, 126 runs (162 atoms): 1,263 to 5,955 s each on 16 vCPUs (AMD EPYC, Intel Xeon).", "HSE06 single point in VASP, 4 runs (162 atoms): 1,555 to 2,656 s each on 16 vCPUs (AMD EPYC)."]}